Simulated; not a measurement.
{"formula": "YN", "space_group": "Fm-3m", "property": "point defect", "of": {"defect": "Mg on Y's site"}, "method": {"name": "HSE06 supercell at one k-point, with the atoms held where r²SCAN left them after a search in PBEsol, and corrected for its size", "program": "VASP 6.6.1, with our DFT code for the band gap and the permittivities, and pydefect 0.10.1 for the correction", "known_error": "Only two deep acceptors' levels were checked, which were 0.06 and 0.13 eV deeper than measured."}, "notes": ["Charges from +1 to −1 were calculated, in a supercell of 54 atoms whose images lie 10.4 Å apart. There, at one mean-value k-point, away from Γ, VASP relaxed eight defect structures with PBEsol, and then, with r²SCAN, the best at each charge that the defect held. A relaxation stops, often at its first step in the second functional, once it is predicted to gain under 4 meV more in the first or 8 meV in the second, and that gain is counted. One that runs out of steps may have up to 50 meV left. The size correction (after Kumagai and Oba) uses a static permittivity of 79.", "Only the nearest neighbours are listed, so longer bonds may be left out.", "A shallow level's depth isn't the hybrid's own, since the model takes its mass and permittivity from the study in r²SCAN."], "caution": "Some of these results are doubtful; see the notes after them.", "values": {"host_band_gap_eV": 1.1, "stable_charges": [0, -1], "transition_levels": [{"charges": "0/-1", "above_valence_band_eV": 0.0, "below_conduction_band_eV": 1.1, "kind": "shallow acceptor"}]}, "structure": {"cell": {"a": 4.896}, "sites": [["Y", "4a", 0, 0, 0], ["N", "4b", 0.5, 0.5, 0.5]], "relaxed_in": "r²SCAN", "starting_structure": "a measured one from the Crystallography Open Database"}, "ground_state": {"method": "r²SCAN", "program": "our DFT code", "energy_above_hull_meV_per_atom": 0, "magnetic_order": "none"}, "notes_on_the_results": {"notes": ["VASP then ran HSE06 on two of the defect's structures and on the perfect cell, with the atoms held. Those are the states that were stable in r²SCAN or might become so, and the hybrid hasn't tested any other charge. The valence-band top is the perfect cell's highest level, moved by r²SCAN's step from its k-point to the true top, and the gap of 1.1 eV is HSE06's by our DFT code.", "As the Fermi level rises through the gap, the defect's charge goes from 0 to −1. (0/−1) is shallow: no deeper state of its hole was found, and a hydrogen-like model with a calculated band mass of 0.61 free-electron masses binds it by under 0.01 eV. No positive state was found to be stable in the gap.", "Counting from the valence-band top, the study from r²SCAN's energies, in the same gap, has (0/−1) shallow, under 0.01 eV from the valence-band top by a hydrogen-like model.", "At a charge of −1, it has 6 N at 2.47 to 2.50 Å, where Y had 6 N at 2.45 Å.", "In HSE06 some of the charge is in a band at a charge of 0, so that state is left out.", "These further numbers aren't settled. A state at a charge of 0 isn't counted, since some of the charge is in a band. If it is counted, then by HSE06's own states, at 0 and −1, (0/−1) lies 0.07 eV inside the valence band. The energy of so spread a hole depends on the cell. At its one k-point, the perfect crystal's highest filled level lies 0.32 eV below the valence-band top, and the hole gains up to 0.17 eV by exchange with itself.", "The remaining notes are on the crystal's structure and ground state.", "At its size, the gap in r²SCAN is typically 20 to 40% too narrow, by our tests, and can be under half the real one."]}, "run_times": {"this_property": ["Our DFT code, r²SCAN single point (2 atoms, 7×7×7 k-mesh): 4 s on 4 vCPUs (AMD EPYC).", "Our DFT code, HSE06 single point (2 atoms, 8×8×8 k-mesh): 4 s on 16 vCPUs (AMD EPYC).", "Our DFT code, r²SCAN single point with band energies (2 atoms, 9×9×9 k-mesh, bands at 4 k-points): 7 s on 4 vCPUs (Intel Xeon).", "Our DFT code, r²SCAN DFPT Γ-point phonons, permittivity and Born charges with their ground state (2 atoms, 9×9×9 k-mesh, 15×15×15 k-mesh for the density and further k-points of its own for the field's response): 22 s on 4 vCPUs (Intel Xeon).", "pydefect, finite-size charge corrections, 9 runs: 2 s each on 4 vCPUs, summing to 18 s.", "Its runs, timed or not, include those on the perfect crystal, and the semilocal search for the defect's structures."]}}